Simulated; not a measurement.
{"formula": "Nb3Al", "space_group": "Pm-3n", "property": "dilute substitutional solute", "of": {"solute": "Co"}, "method": {"name": "r²SCAN supercell, relaxed in a fixed cell and corrected for its strain", "program": "dft", "known_error": "In pure non-magnetic metals, plain r²SCAN missed 22 measured heats of solution by 0.13 eV on average and up to 0.5, 32 changes of volume by 0.6 Å³ and up to 3.8, with transition metals' the worst, and 18 bindings with a vacancy by 0.07 eV and up to 0.2, and all three heats at saturation were 0.3 to 0.7 eV too high; no compound was checked."}, "notes": ["One atom of Co took the place of one of Al or Nb in a supercell of 64 atoms that repeats every 10.4 Å, and the atoms were relaxed in the fixed cell. Each of two unlike sites was calculated."], "structure": {"cell": {"a": 5.184}, "sites": [["Nb", "6c", 0.25, 0, 0.5], ["Al", "2a", 0, 0, 0]], "relaxed_in": "r²SCAN", "starting_structure": "a calculated one from the Materials Project"}, "values": {"replaces": "Al", "heat_of_solution_from_its_element_eV": -0.32, "chemical_potential_of_the_replaced_atom_for_that_heat_from_its_element_eV": -1.05, "heat_of_solution_at_saturation_eV": 0.07, "change_of_volume_Å3_per_solute_atom": -4.7, "solute_moment_μB": 1.2}, "ground_state": {"method": "r²SCAN", "program": "dft", "energy_above_hull_meV_per_atom": 37, "magnetic_order": "none"}, "notes_on_the_results": {"notes": ["Its heat of solution on Al is −0.32 eV, counted from ferromagnetic fcc Co (space group Fm-3m, lower in r²SCAN than its usual form), so dissolving it gives off heat. By these energies the host lies above a mixture of other phases, and so can't grow in equilibrium. The conditions that those would set stand in for its growth, with a chemical potential, counted from the element at 0 K, of −1.05 eV for Al. The heat would be 0.33 eV on Nb. At saturation the heat on Al is 0.07 eV, with chemical potentials, counted from the elements at 0 K, of −0.39 eV for Co and −1.05 eV for Al, in equilibrium with elemental Nb, solid Nb₂Al from the Materials Project and solid Co₂NbAl from the Materials Project. The higher the heat at saturation, the less dissolves. The host lies 37 meV per atom above its competing phases of other formulas, and is taken as level with them for the chemical potentials, which is a convention: setting them by the host and some of those phases could move a heat by many times that much. r²SCAN puts the magnetic metal Co too low in energy beside many of its compounds, so a heat that is counted from it may be some tenths of an eV too high, above all where the solute loses its moment.", "With the Co on Al, relaxing moves the nearest atoms: 12 Nb by 0.04 Å inwards. The Co stays on the site, and as nearest neighbours has 12 Nb at 2.86 Å. By the cell's stress and the host's bulk modulus, each atom of Co would shrink the crystal by 4.7 Å³, or 27% of a mean atom's volume. The Co has a moment of 1.23 μB. A real solute's may fluctuate or be screened, which this calculation can't show, and its size and heat depend on it. The cell has a net moment of 1.03 μB, against the solute's.", "On Nb the Co would change the volume by −7.4 Å³, has a moment of 1.35 μB, and has 2 Nb at 2.56 Å and 4 Al at 2.87 Å.", "No site between the atoms was calculated. Each cell was relaxed again after the Co had been pushed 0.3 Å off its place, so that no symmetry could hold it. That gained no more than 0.02 eV. A lower form may still have been missed. Zero-point motion and the entropy of vibrations are left out."]}, "run_times": {"this_property": ["Choice of a supercell: 3 s on 16 vCPUs (AMD EPYC).", "r²SCAN single point (8 atoms, 1,024 k-points): 6 s on 4 vCPUs (AMD EPYC).", "r²SCAN single point, 2 runs (8 atoms, 1,024 k-points): 8 s each on 4 vCPUs (AMD EPYC).", "r²SCAN single point, 4 runs (64 atoms, spin-polarised): from 26 s (3×3×3 k-mesh) to 3.4 min (128 k-points) on 16 vCPUs (AMD EPYC), summing to 6.4 min.", "r²SCAN relaxation in a fixed cell, 8 runs (64 atoms, 3×3×3 k-mesh): from 18 s (4 steps) to 5.3 min (spin-polarised, 6 steps) on 16 vCPUs, summing to 15 min.", "Together these used 5.8 vCPU-hours.", "Its runs, timed or not, include those on the perfect crystal, but not any shared ones behind its elements' energies and its competing phases."]}}